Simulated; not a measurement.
{"title": "an adsorbed Pd atom taking Br from the terrace, and leaving as PdBr, on Pd(111) with 1 Br on the cell's terrace", "sort": "a metal adatom's uptake of a ligand, and its desorption", "process": "chemical etching, by neutral molecules or atoms in a vacuum, with no ions, light or solvent", "equation": "*Pd + *Br → PdBr(g)", "notation": "A star marks an atom or group that is bound to the metal, and (g) one molecule in the gas. The adatom is written with every ligand that touches it, whether or not that also touches the terrace.", "surface": "Pd(111), with one Pd adatom as *Pd, and 1 further Br on the terrace in each cell (1.0 per nm²). A learned potential relaxed 240 arrangements, and DFT 3 of the lowest that have just those ligands on the adatom, a further Br near it and a whole terrace. The lowest that kept those ligands and the terrace in DFT is used, and another form may be lower.", "series": [{"series": "A metal's adatom takes a ligand from the terrace and desorbs (the element that it takes: Br; the atoms of that element that it already has: 0; its other ligands, which are O atoms: 0; the atoms of that element on the cell's terrace: 1)", "what_changes": "the metal and its face", "here": "Pd on Pd(111)"}, {"series": "A metal's adatom takes a ligand from the terrace and desorbs (the metal and its face: Pd on Pd(111); the atoms of that element that it already has: 0; its other ligands, which are O atoms: 0; the atoms of that element on the cell's terrace: 1)", "what_changes": "the element that it takes", "here": "Br"}, {"series": "A metal's adatom takes a ligand from the terrace and desorbs (the metal and its face: Pd on Pd(111); the element that it takes: Br; its other ligands, which are O atoms: 0; the atoms of that element on the cell's terrace: 1)", "what_changes": "the atoms of that element that it already has", "here": 0}], "method": {"slab": "The slab was cut from the bulk crystal, with 4 atomic layers. The lowest 2 are held at the bulk's places. For this record DFT relaxed all but the 32 held atoms of the slab's 66 (Pd₆₅Br), in a periodic cell of 11.00 by 11.00 Å at 120° (1.05 nm²) that is 22.5 Å high.", "dft": "Plane-wave PAW DFT, with a cutoff of 510 eV (around which the plane waves fade out), a 3×3 mesh of k-points shifted from Γ by 0.5 and 0.5 of a step, Gaussian smearing of 0.2 eV and a dipole correction. Each gas is one molecule in a box, at the same cutoff. Structures were converged on r²SCAN+rVV10's own forces, to 0.03 eV/Å unless a doubt says otherwise, by our optimiser, in which a learned potential only chooses the next point. Each energy is then a single point with a search for lower electronic states, magnetic ones included. That search keeps the metal's magnetic order.", "search": "Paths were searched with the potential PET-MAD (PET-MAD-S 1.6, learned from r²SCAN without spin), with D3(BJ) added. From 2 choices of reacting atoms it relaxed 109 poses with the bonds half made, tried to climb from 3 of them to saddles, and drove the bonds from 10 other starts, and found 11 paths, repeats included. The choices were of these sorts: with Br pulled along the terrace; with Br pulled off the terrace. 4 of the lowest paths were then tried in DFT. The record gives the lowest, preferring those without side reactions. Each saddle has a negative curvature in DFT, and was followed down on both sides. A lower path, or another reaction altogether, may exist. Beside those counts, a second search from 22 new starts, with another learned potential, offered DFT one further path. The path leaves out a move of over 1 Å on the terrace. So a learned potential tried 154 hops, turns and uptakes, in search of a whole route, with any minima that the terrace's symmetry or an exchange of like atoms relates taken as one. DFT sized 1 route, by a few steps of relaxation at new minima, and across the proposed modes of new saddles.", "zero_point_terms": "They are harmonic, from the vibrations of 8 atoms at and around the reacting bonds, with all the others held.", "warnings": "The optimiser's points go through the program's interface for dynamics, which can warn of a trajectory's energy whenever the search jumps to an unrelated structure. A real change of electronic state at a given structure shows against its single point, and is then listed as a doubt."}, "known_errors": ["This sort of step hasn't been checked against measurements. In a related check of 14 measured bonds of H, O, Cl and I atoms to metals, r²SCAN+rVV10 overbound by a mean 12% (28% in the four with a halogen), where RPBE erred by 5%.", "In 25 such steps whose site and path were searched again, from other seeds and harder, the barrier moved by a mean 0.09 eV (16%). It fell by 0.1 to 0.2 eV in four, and rose by 0.1 to 0.5 eV in six. ", "Energies are electronic ones, extrapolated to no smearing, with no zero-point, thermal or entropy terms and no spin–orbit coupling. They hold for this slab and coverage, and the slab's size wasn't varied for this case.", "The adatom stands for one that a step edge, an ion or earlier etching has supplied, and the cost of making it isn't included. Real metals often etch through a thicker reacted layer, or as dimers and trimers, which weren't calculated."], "doubts": ["The leaving molecule has an open shell, for which semilocal DFT without spin–orbit coupling is less sure. That bears only on the energies to the gas.", "Some of these results are doubtful; see the notes after them."], "reacting_bonds": {"mechanism_searched": "The adatom binds one more Br, which may also stay bound to the terrace. The path ends at the adsorbed PdBr, if that has a minimum, and the desorption is then given only as an energy.", "bonds_to_form": ["Pd65–Br66"], "bonds_free_to_break_or_stay": ["Pd52–Br66", "Pd64–Br66", "Pd63–Br66"]}, "outcome": "One saddle was found on the path. The step's largest rise is from the surface before the step to the products apart. The barrier counts from before a move of 3.1 Å to the path's start, whose own saddle wasn't located. At the path's end the new ligand is on 3 terrace atoms.", "values": [{"quantity": "barrier", "definition": "The energy of the saddle less that of the surface before the step. The path itself starts 0.05 eV above the latter, and no saddle between those two was converged.", "eV": {"r²SCAN+rVV10": 0.14, "rev-vdW-DF2": 0.14, "RPBE": 0.15}, "agreement": "The slab's 2 methods with dispersion span 0.00 eV, or 0% of r²SCAN+rVV10's value.", "zero_point_term_to_add_eV": {"r²SCAN+rVV10": -0.01}}, {"quantity": "reverse barrier", "definition": "The energy of the saddle less that of the path's end.", "eV": {"r²SCAN+rVV10": 0.13, "rev-vdW-DF2": 0.12, "RPBE": 0.12}, "agreement": "The slab's 2 methods with dispersion span 0.01 eV, or 8% of r²SCAN+rVV10's value.", "zero_point_term_to_add_eV": {"r²SCAN+rVV10": 0.0}}, {"quantity": "largest rise", "definition": "Each method's own largest rise from one state to a later one, between the reactants and the products, among the states that it calculated. In r²SCAN+rVV10 it's from the surface before the step to the products apart.", "eV": {"r²SCAN+rVV10": 3.61, "rev-vdW-DF2": 3.33, "RPBE": 2.07}, "agreement": "The slab's 2 methods with dispersion span 0.28 eV, or 8% of r²SCAN+rVV10's value.", "zero_point_term_to_add_eV": {"r²SCAN+rVV10": -0.03}}, {"quantity": "reaction energy", "definition": "The energy of the products apart less that of the surface before the step. It's negative where the step releases energy. The surface after was relaxed from this path's end, and may not be in its lowest form.", "eV": {"r²SCAN+rVV10": 3.61, "rev-vdW-DF2": 3.33, "RPBE": 2.07}, "agreement": "The slab's 2 methods with dispersion agree on the sign, and span 0.28 eV, or 8% of r²SCAN+rVV10's value. RPBE, without dispersion, has the same sign as r²SCAN+rVV10.", "zero_point_term_to_add_eV": {"r²SCAN+rVV10": -0.03}}, {"quantity": "reaction energy before anything leaves", "definition": "The energy of the path's end less that of the surface before the step. The path's end may not be the adsorbed product's lowest form.", "eV": {"r²SCAN+rVV10": 0.01, "rev-vdW-DF2": 0.02, "RPBE": 0.03}, "agreement": "The slab's 2 methods with dispersion agree on the sign, and span 0.01 eV.", "zero_point_term_to_add_eV": {"r²SCAN+rVV10": -0.01}}, {"quantity": "desorption energy of what leaves", "definition": "The energy of the products apart less that of the path's end. It includes the surface's relaxation afterwards, and no barrier to it was searched for. The path's end may not be the adsorbed product's lowest form.", "eV": {"r²SCAN+rVV10": 3.6, "rev-vdW-DF2": 3.31, "RPBE": 2.04}, "agreement": "The slab's 2 methods with dispersion agree on the sign, and span 0.29 eV, or 8% of r²SCAN+rVV10's value. RPBE, without dispersion, has the same sign as r²SCAN+rVV10.", "zero_point_term_to_add_eV": {"r²SCAN+rVV10": -0.02}}], "rate_constants": {"about": "log₁₀ of rates in s⁻¹ over one saddle at one site, by harmonic transition-state theory. Each takes its method's energies, and r²SCAN+rVV10's quantum vibrations of the atoms that the zero-point terms cover, with those under 50 cm⁻¹ raised to that. The spread is that of the methods with dispersion. It isn't the whole error, since tunnelling, other paths, anharmonic motion and the other atoms' entropy are left out. None is given where a barrier is too low for the theory, or from a molecule that the method binds by under 3kT. They haven't been checked against measurements, and aren't rates of growth or etching.", "tables": [{"of": "From the surface before the step over the saddle. The products lie above this saddle, so the whole step can be far slower.", "rates": [{"celsius": 25, "log10_per_second": {"r²SCAN+rVV10": 10.1, "rev-vdW-DF2": 10.0, "RPBE": 9.9}, "spread_in_decades": 0.1}, {"celsius": 250, "log10_per_second": {"r²SCAN+rVV10": 11.1, "rev-vdW-DF2": 11.0, "RPBE": 11.0}, "spread_in_decades": 0.1}, {"celsius": 600, "log10_per_second": {"r²SCAN+rVV10": 11.6, "rev-vdW-DF2": 11.6, "RPBE": 11.5}, "spread_in_decades": 0.0}]}, {"of": "Backwards from the path's end over the saddle.", "rates": [{"celsius": 25, "log10_per_second": {"r²SCAN+rVV10": 10.0, "rev-vdW-DF2": 10.1, "RPBE": 10.1}, "spread_in_decades": 0.1}, {"celsius": 250, "log10_per_second": {"r²SCAN+rVV10": 10.9, "rev-vdW-DF2": 10.9, "RPBE": 11.0}, "spread_in_decades": 0.0}, {"celsius": 600, "log10_per_second": {"r²SCAN+rVV10": 11.4, "rev-vdW-DF2": 11.4, "RPBE": 11.4}, "spread_in_decades": 0.0}]}]}, "notes": ["A separate search found no form of the adsorbed product that lies more than 0.05 eV below the path's end in r²SCAN+rVV10.", "In rev-vdW-DF2 the atoms' moments differ much from r²SCAN+rVV10's in the surface before the step, the saddle, the path's end and the surface after the step.", "In RPBE the atoms' moments differ much from r²SCAN+rVV10's in the surface before the step, the saddle, the path's end and the surface after the step."], "states": {"about": "All of these are r²SCAN+rVV10's, unless a key names another method. An atom's number is its place in the cell, and a bonded neighbour is any atom within about 1.3 times the sum of the covalent radii, which at a saddle can be a mere contact. Energies count from the surface before the step, with any arriving gas far away. An imaginary wavenumber is from DFT's curvature along a direction that the optimiser's model gave, so its size is a lower limit. Atoms' moments are Hirshfeld's. Where a molecule has no bound empty level, its LUMO is a state of its box. A d band's centre is taken from 10 eV below the Fermi level to 5 eV above. The dipole is the whole cell's, and is positive where its positive end is on top.", "in_order": [{"state": "the surface before the step", "is": "a minimum", "energy_eV": 0.0, "lengths_Å": {"Pd65–Br66": 4.77, "Pd52–Br66": 2.56, "Pd64–Br66": 2.56, "Pd63–Br66": 2.56}, "bonded_neighbours_Å": {"Pd52": "Br66 2.56, 9 Pd at 2.71 to 2.88", "Pd63": "Br66 2.56, 9 Pd at 2.71 to 2.88", "Pd64": "Br66 2.56, 9 Pd at 2.71 to 2.88", "Pd65": "Pd53 2.57, Pd56 2.57, Pd57 2.57", "Br66": "Pd63 2.56, Pd52 2.56, Pd64 2.56"}, "bader_charges_e": {"Pd52": 0.06, "Pd63": 0.05, "Pd64": 0.05, "Pd65": 0.06, "Br66": -0.3}, "moments_muB": {"cell": 25.29, "Pd52": 0.28, "Pd63": 0.29, "Pd64": 0.3, "Pd65": 0.41, "Br66": 0.08}, "work_function_eV": 4.94, "d_band_centres_from_the_fermi_level_eV": {"Pd52": -2.12, "Pd63": -2.14, "Pd64": -2.13, "Pd65": -1.5}, "cell's_moment_by_method_muB": {"r²SCAN+rVV10": 25.3, "rev-vdW-DF2": 0.0, "RPBE": 0.0}, "dipole_e_Å": 0.19}, {"state": "the path's start", "is": "a minimum", "energy_eV": 0.05, "lengths_Å": {"Pd65–Br66": 4.22, "Pd52–Br66": 2.57, "Pd64–Br66": 2.57, "Pd63–Br66": 2.56}, "other_bonds_since_the_reactants": "Pd49–Pd65 and Pd54–Pd65 formed, and Pd56–Pd65 and Pd57–Pd65 parted"}, {"state": "the saddle", "is": "a saddle", "energy_eV": 0.14, "lengths_Å": {"Pd65–Br66": 3.39, "Pd52–Br66": 2.55, "Pd64–Br66": 2.58, "Pd63–Br66": 2.61}, "angles_deg": {"Pd52–Br66–Pd65": 58, "Pd64–Br66–Pd65": 87, "Pd63–Br66–Pd65": 126}, "imaginary_wavenumber_per_cm": 41, "bonded_neighbours_Å": {"Pd52": "Br66 2.55, 10 Pd at 2.72 to 2.98", "Pd63": "Br66 2.61, 9 Pd at 2.72 to 2.89", "Pd64": "Br66 2.58, 9 Pd at 2.70 to 2.89", "Pd65": "Pd49 2.51, Pd53 2.53, Pd54 2.96, Pd52 2.98", "Br66": "Pd52 2.55, Pd64 2.58, Pd63 2.61"}, "bader_charges_e": {"Pd52": 0.06, "Pd63": 0.04, "Pd64": 0.05, "Pd65": 0.08, "Br66": -0.31}, "moments_muB": {"cell": 25.35, "Pd52": 0.27, "Pd63": 0.3, "Pd64": 0.31, "Pd65": 0.38, "Br66": 0.08}, "work_function_eV": 4.97, "dipole_e_Å": 0.17, "other_bonds_since_the_reactants": "Pd49–Pd65 and Pd54–Pd65 formed, and Pd56–Pd65 and Pd57–Pd65 parted"}, {"state": "the path's end", "is": "a minimum", "energy_eV": 0.01, "lengths_Å": {"Pd65–Br66": 2.58, "Pd52–Br66": 2.69, "Pd64–Br66": 2.6, "Pd63–Br66": 2.73}, "bonded_neighbours_Å": {"Pd52": "10 Pd at 2.63 to 2.87, Br66 2.69", "Pd63": "9 Pd at 2.72 to 2.84, Br66 2.73", "Pd64": "Br66 2.60, 9 Pd at 2.72 to 2.86", "Pd65": "Pd49 2.58, Pd52 2.63, Pd53 2.64, Br66 2.58", "Br66": "Pd65 2.58, Pd64 2.60, Pd52 2.69, Pd63 2.73"}, "bader_charges_e": {"Pd52": 0.04, "Pd63": 0.03, "Pd64": 0.04, "Pd65": 0.13, "Br66": -0.3}, "moments_muB": {"cell": 25.4, "Pd52": 0.33, "Pd63": 0.3, "Pd64": 0.3, "Pd65": 0.34, "Br66": 0.08}, "work_function_eV": 5.01, "dipole_e_Å": 0.15, "other_bonds_since_the_reactants": "Pd49–Pd65 and Pd52–Pd65 formed, and Pd56–Pd65 and Pd57–Pd65 parted"}, {"state": "the surface after the step", "is": "a minimum", "bonded_neighbours_Å": {"Pd52": "9 Pd at 2.75 to 2.76", "Pd63": "9 Pd at 2.75 to 2.76", "Pd64": "9 Pd at 2.75 to 2.76"}, "bader_charges_e": {"Pd52": -0.04, "Pd63": -0.04, "Pd64": -0.04}, "moments_muB": {"cell": 25.02, "Pd52": 0.33, "Pd63": 0.33, "Pd64": 0.33}, "work_function_eV": 5.27, "cell's_moment_by_method_muB": {"r²SCAN+rVV10": 25.0, "rev-vdW-DF2": 0.0, "RPBE": 0.0}, "dipole_e_Å": 0.0}, {"state": "the leaving gas", "is": "a molecule of PdBr", "lengths_Å": {"Pd65–Br66": 2.35}, "bonded_neighbours_Å": {"Pd65": "Br66 2.35", "Br66": "Pd65 2.35"}, "bader_charges_e": {"Pd65": 0.41, "Br66": -0.41}, "moments_muB": {"molecule": 1.0, "Pd65": 0.85, "Br66": 0.15}, "homo_lumo_gap_eV": {"r²SCAN+rVV10": 0.83}}]}, "structures": {"about": "Positions in Å of the reacting groups and the atoms that hold them, with the vacuum along +z. The minima and saddles are r²SCAN+rVV10's. The slab is periodic in its plane, so two bonded atoms may be printed a cell apart.", "the path's start": "Pd49 -0.03 6.36 12.71; Pd52 1.44 4.01 12.76; Pd53 2.81 6.34 12.71; Pd54 1.37 8.78 12.72; Pd63 0.00 1.51 12.75; Pd64 -1.43 3.99 12.76; Pd65 1.41 7.14 14.71; Br66 0.01 3.16 14.71", "the saddle": "Pd49 -0.10 6.37 12.64; Pd52 1.45 4.04 12.80; Pd53 2.88 6.36 12.66; Pd54 1.38 8.66 12.83; Pd63 0.01 1.54 12.77; Pd64 -1.44 3.98 12.76; Pd65 1.35 6.35 14.68; Br66 0.03 3.24 14.75", "the path's end": "Pd49 -0.05 6.39 12.69; Pd52 1.44 3.94 12.67; Pd53 2.79 6.38 12.74; Pd54 1.38 8.73 12.76; Pd63 0.00 1.54 12.78; Pd64 -1.42 4.00 12.77; Pd65 1.28 5.55 14.74; Br66 -0.01 3.32 14.85"}, "notes_on_the_results": {"doubts": ["r²SCAN+rVV10 makes this slab magnetic, which is probably an artefact of the functional, and an adsorbate that quenches its moments pays for that."]}, "run_times": ["search for an adatom's site with the learned potential PET-MAD and D3(BJ), 2 runs (66 atoms): 230 to 371 s each on 16 vCPUs (AMD EPYC).", "r²SCAN+rVV10 relaxation, with the learned potential PET-MAD choosing the steps, 8 runs (64 to 66 atoms): 364 to 1,462 s each on 16 vCPUs (AMD EPYC, Intel Xeon).", "r²SCAN+rVV10 single point, with a search for lower electronic states, 11 runs (64 to 66 atoms): 271 to 1,116 s each on 16 vCPUs (AMD EPYC, AMD EPYC 9755, Intel Xeon, Intel Xeon 6975P-C).", "r²SCAN+rVV10 relaxations of a molecule in the DFT code, from several shapes and spins (2 atoms): 295 s on 8 vCPUs (Intel Xeon).", "search for the step's paths with the learned potential PET-MAD and D3(BJ) (66 atoms): 435 s on 16 vCPUs (AMD EPYC).", "starts for a second search with the learned potential PET-MAD and D3(BJ) (66 atoms): 157 s on 8 vCPUs (Intel Xeon).", "searches for saddles and their ends with a learned potential, and not DFT, 6 runs (66 atoms): 11 to 42 s each on one shared H100.", "single points on a second search's paths with the learned potential PET-MAD and D3(BJ) (66 atoms): 34 s on 4 vCPUs (Intel Xeon).", "r²SCAN+rVV10 search for saddles and their ends in the DFT code, with the learned potential PET-MAD choosing the steps (66 atoms): 6,177 s on 16 vCPUs (Intel Xeon).", "r²SCAN+rVV10 relaxation of a molecule in the DFT code, with the learned potential PET-MAD choosing the steps, 2 runs (2 atoms): 25 to 108 s each on 8 vCPUs (AMD EPYC, Intel Xeon).", "r²SCAN+rVV10 single point of a molecule in the DFT code, with a search for lower electronic states, 2 runs (2 atoms): 29 s each on 8 vCPUs (AMD EPYC).", "rev-vdW-DF2 single point of a molecule in the DFT code, with a search for lower electronic states (2 atoms): 21 s on 8 vCPUs (AMD EPYC).", "RPBE single point of a molecule in the DFT code, with a search for lower electronic states (2 atoms): 17 s on 8 vCPUs (AMD EPYC).", "rev-vdW-DF2 single point, with a search for lower electronic states, 2 runs (66 atoms): 284 to 558 s each on 16 vCPUs (Intel Xeon, Intel Xeon 6975P-C).", "RPBE single point, with a search for lower electronic states, 2 runs (66 atoms): 211 to 330 s each on 16 vCPUs (AMD EPYC, Intel Xeon 6975P-C).", "rev-vdW-DF2 single points on 3 structures in the DFT code, with a search for lower electronic states (66 atoms): 685 s on 16 vCPUs (Intel Xeon).", "RPBE single points on 3 structures in the DFT code, with a search for lower electronic states (66 atoms): 709 s on 16 vCPUs (AMD EPYC).", "r²SCAN+rVV10 force constants by finite differences in the DFT code, 4 runs (64 to 66 atoms): 1,331 to 3,221 s each on 16 vCPUs (AMD EPYC, Intel Xeon).", "r²SCAN+rVV10 force constants by finite differences in the DFT code (2 atoms): 82 s on 8 vCPUs (AMD EPYC).", "relaxations with a learned potential, and not DFT (66 atoms): 1 s on one shared H100.", "r²SCAN+rVV10 rough relaxation of a proposed saddle across its mode in the DFT code, with the learned potential PET-MAD choosing the steps, 3 runs (66 atoms): 562 to 869 s each on 16 vCPUs (AMD EPYC 9755, Intel Xeon 6975P-C).", "r²SCAN+rVV10 rough relaxation of a proposed minimum in the DFT code, with the learned potential PET-MAD choosing the steps, 2 runs (66 atoms): 583 to 898 s each on 16 vCPUs (AMD EPYC 9755)."]}